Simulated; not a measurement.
{"material": "P4₂/nmc ZrO₂(101) on Fm-3m Pt(111)", "what": "A dielectric film's permittivity, and the inverse capacitance of its ideal interface, calculated in r²SCAN+rVV10", "check_against_measurements": "The interface capacitance from this method failed its check against measurements, so it is only an ideal, abrupt interface's and shouldn't be taken for a real device's. On six measured capacitors it did worse than guessing, being about 60 m²/F too low for two of amorphous Al₂O₃, for which sapphire stood in, and from 7 too low to 9 too high for the others. The permittivities were far better than guessing, but also missed the bars that were set beforehand: the static one through a few crystals with soft modes, and the electronic one narrowly.", "cell": {"method": "Both lattices are from r²SCAN+rVV10 in VASP, and the electrode is strained to fit the film. This is the pair's smallest fit, whose faces needn't be those that would grow. The learned potential PET-MAD, with D3's dispersion, relaxed 32 placings and chose the endings and how the two lie. r²SCAN+rVV10 in our DFT code then relaxed the stack to 0.01 eV/Å, within any symmetry that it nearly had, and with the electrode's last 3 Å held where that potential left it. The DFT runs have no spin. It wasn't searched for unstable modes, and nothing tests whether the two would react.", "film": {"bulk_lattice_lengths_A": [3.596, 3.596, 5.201], "atoms": 96, "thickness_between_outer_atoms_A": 22.4, "plane_at_the_interface_before_relaxing": "4 O"}, "electrode": {"bulk_lattice_lengths_A": [3.935, 3.935, 3.935], "atoms": 35, "thickness_between_outer_atoms_A": 9.3, "plane_at_the_interface_before_relaxing": "7 Pt", "strain_in_the_plane": "−0.8% and −2.3%"}, "shortest_distance_across": "2.07 Å, from the electrode's Pt to the film's O"}, "definitions": "The permittivity is along the film's normal. For a film of thickness t, 1/C per area is t/(ε ε₀) plus this one interface's inverse capacitance, and a capacitor's other interface adds its own. t counts from where the film would begin if all its atoms had the density of its middle, and each Å by which that plane is moved into the film adds 11.29/ε m²/F. A negative value only means that the film acts thinner than t. The added oxide thickness is the same quantity in Å of SiO₂. The electrode's imperfect screening is included. A small part of that, the Fermi level's rise within its bands, was worked out from its levels outside the program. Here t counts from 1.40 Å above the electrode's highest atom. Our DFT code's own output counts t from the input's dielectric_boundary, midway between the two sides, and lacks that small part, so it prints another value.", "with_relaxed_ions": {"method": "r²SCAN+rVV10, on 4×4 k-points with 0.15 eV of Gaussian smearing. A charged sheet over the film draws in 3×10¹² electrons per cm², and the values come from a straight line through the potential's change in the film. The ions relax in its field, at 0 K, with the film free along its normal and in shear but clamped in its plane. Constant forces cancel those that the first relaxation left.", "program": "Our DFT code (PAW, 500 eV)", "known_error": "The permittivity was a median of 4% from measurements at room temperature, on 39 crystals, but four of the five measured above 30 came out 18 to 110% too high. The inverse capacitance failed its check, and in trials on about 40 stacks a thicker film, a tighter relaxation or an electrode's finer k-mesh moved it by up to 0.8 m²/F, but for one that then fell into another structure.", "warnings": ["Some of these results are doubtful; see the notes after them."], "errors_from_the_lines_bend_and_any_leak_alone": {"permittivity": 1.0, "inverse_capacitance_m2_per_F": 0.08}, "static_permittivity": 47.3, "inverse_interface_capacitance_m2_per_F": 0.4, "added_oxide_thickness_A": 0.1, "notes_on_the_results": {"warnings": ["The gate stack's results may be inaccurate because the permittivity varies by 2.6% near the middle of the film. Use a thicker film of one material.", "So high a permittivity rests on a soft mode, and is very sensitive to the lattice and the temperature."]}}, "with_frozen_ions": {"method": "r²SCAN+rVV10, on 4×4 k-points with 0.15 eV of Gaussian smearing. A charged sheet over the film draws in 3×10¹² electrons per cm², and the values come from a straight line through the potential's change in the film. The ions are frozen.", "program": "Our DFT code (PAW, 500 eV)", "known_error": "The permittivity was 5% too high on average, against 36 measured crystals. This inverse capacitance wasn't compared with measurements. A k-mesh twice as fine moved it by up to 0.3 m²/F on ten electrodes. VASP repeated it within 0.5 on five of the six stacks that had a value in both codes.", "errors_from_the_lines_bend_and_any_leak_alone": {"permittivity": 0.003, "inverse_capacitance_m2_per_F": 0.02}, "electronic_permittivity": 5.12, "inverse_interface_capacitance_m2_per_F": 0.0, "added_oxide_thickness_A": 0.0}, "bulk_crystal": {"method": "The dielectric response of the film's bulk crystal in r²SCAN+rVV10, along the film's normal, at 0 K and in a fixed cell", "program": "our DFT code", "known_error": "Against measurements, the electronic value was 5% too high on average (41 crystals). The static one was a median of 5% off (43), but up to 60% too high where a mode is soft, and over three times too high in rutile.", "warnings": ["Some of these results are doubtful; see the notes after them."], "pressure_at_this_lattice_GPa": -0.3, "static_permittivity": 49.9, "electronic_permittivity": 5.11, "notes_on_the_results": {"warnings": ["The static dielectric tensor may be off by 0.1% because a polar mode is soft. Rerun with .accuracy('high') and without any SCF tolerance, then compare the two tensors."]}}, "structure": {"about": "As relaxed above. The first 96 atoms are the film's.", "cell_in_the_plane_A": [[-7.192, 0.0], [-3.596, -6.323]], "symbols": "O O Zr Zr O O O O Zr Zr O O O O Zr Zr O O O O Zr Zr O O O O Zr Zr O O O O Zr Zr O O O O Zr Zr O O O O Zr Zr O O O O Zr Zr O O O O Zr Zr O O O O Zr Zr O O O O Zr Zr O O O O Zr Zr O O O O Zr Zr O O O O Zr Zr O O O O Zr Zr O O Pt Pt Pt Pt Pt Pt Pt Pt Pt Pt Pt Pt Pt Pt Pt Pt Pt Pt Pt Pt Pt Pt Pt Pt Pt Pt Pt Pt Pt Pt Pt Pt Pt Pt Pt", "positions_A": "-5.41 -2.61 39.70; -7.18 -6.10 39.50; -7.17 -3.79 38.76; -5.39 -0.73 38.88; -5.38 -4.68 38.20; -7.19 -1.92 37.95; -5.39 -0.51 36.80; -7.18 -4.05 36.54; -7.18 -1.74 35.89; -5.38 -4.95 35.95; -5.38 -2.62 35.32; -7.19 -6.17 35.05; -5.39 -4.75 33.86; -7.18 -2.00 33.56; -7.18 -6.02 32.96; -5.38 -2.87 32.98; -5.39 -0.55 32.38; -7.18 -4.14 32.09; -5.39 -2.69 30.91; -7.18 -6.28 30.61; -7.18 -3.97 30.02; -5.39 -0.82 30.03; -5.39 -4.83 29.43; -7.18 -2.09 29.14; -5.39 -0.64 27.96; -7.18 -4.23 27.66; -7.18 -1.93 27.07; -5.39 -5.09 27.08; -5.38 -2.77 26.46; -7.18 -0.05 26.18; -5.39 -4.93 25.01; -7.20 -2.19 24.71; -7.18 -6.21 24.12; -5.38 -3.04 24.13; -5.39 -0.76 23.57; -7.17 -4.32 23.24; -5.39 -2.87 22.02; -7.12 -0.13 21.76; -7.16 -4.16 21.17; -5.38 -1.01 21.19; -5.39 -5.09 20.83; -7.28 -2.25 20.28; -5.38 -0.89 19.15; -7.00 -4.40 18.82; -7.15 -2.16 18.25; -5.36 -5.27 17.91; -5.29 -2.90 17.46; -7.02 -0.29 17.32; -1.81 -2.61 39.70; -3.59 -6.10 39.50; -3.57 -3.79 38.76; -1.79 -0.73 38.88; -8.97 -4.68 38.20; -3.60 -1.92 37.95; -1.80 -0.51 36.80; -3.58 -4.05 36.54; -3.59 -1.74 35.89; -8.98 -4.95 35.95; -1.79 -2.62 35.32; -3.59 -6.17 35.05; -8.98 -4.75 33.86; -3.59 -2.00 33.56; -3.59 -6.02 32.96; -1.79 -2.87 32.98; -1.79 -0.55 32.38; -3.59 -4.14 32.09; -1.79 -2.69 30.91; -3.59 -6.28 30.61; -3.59 -3.97 30.02; -1.79 -0.81 30.03; -8.98 -4.82 29.43; -3.59 -2.09 29.14; -1.79 -0.64 27.96; -3.59 -4.23 27.66; -3.59 -1.93 27.07; -8.98 -5.09 27.07; -1.79 -2.79 26.50; -3.59 -0.05 26.18; -8.98 -4.92 25.00; -3.57 -2.19 24.70; -3.59 -6.20 24.12; -1.79 -3.05 24.10; -1.79 -0.71 23.48; -3.61 -4.32 23.23; -1.79 -2.89 22.06; -3.64 -0.15 21.77; -3.60 -4.17 21.16; -1.79 -0.96 21.14; -8.96 -4.96 20.45; -3.51 -2.28 20.27; -1.85 -0.72 18.99; -3.73 -4.51 18.85; -3.55 -2.03 18.24; -8.98 -5.22 18.29; -1.79 -3.08 17.95; -3.86 -0.11 17.32; -3.83 -1.39 6.00; -2.80 -4.40 8.34; -3.32 -2.88 10.62; -3.84 -1.42 12.98; -4.88 -2.63 15.34; -6.91 -5.00 6.00; -2.29 -1.69 8.34; -2.80 -0.20 10.64; -6.91 -5.01 12.91; -7.90 -6.22 15.30; -1.26 -0.49 6.00; -7.43 -3.50 8.34; -7.92 -1.99 10.62; -1.26 -0.48 12.91; -2.26 -1.72 15.24; -4.34 -4.10 6.00; -6.91 -0.79 8.34; -3.82 -5.60 10.65; -4.35 -4.09 12.92; -5.37 -5.30 15.26; -9.48 -5.91 6.00; -4.86 -2.60 8.34; -5.37 -1.09 10.68; -9.46 -5.90 13.00; -6.93 -0.75 15.31; -8.97 -3.20 6.00; -7.94 -6.21 8.34; -8.46 -4.71 10.62; -8.97 -3.20 12.88; -2.79 -4.37 15.29; -6.40 -2.29 6.00; -5.37 -5.31 8.34; -5.90 -3.79 10.64; -6.41 -2.27 13.00; -7.45 -3.52 15.26"}, "run_times": ["structure search with the learned potential PET-MAD and D3 (131 atoms): 219 s on 16 vCPUs (AMD EPYC).", "r²SCAN+rVV10 relaxation of the stack in our DFT code (131 atoms): 688 s on 16 vCPUs (AMD EPYC).", "r²SCAN+rVV10 gating of the stack with frozen ions in our DFT code (131 atoms): 964 s on 16 vCPUs (AMD EPYC).", "r²SCAN+rVV10 gating of the stack with relaxed ions in our DFT code (131 atoms): 5,099 s on 32 vCPUs (AMD EPYC).", "r²SCAN+rVV10 dielectric response of the bulk crystal in our DFT code (6 atoms): 16 s on 16 vCPUs (AMD EPYC)."]}